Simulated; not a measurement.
{"formula": "GeCl3F", "space_group": "Cmc2_1", "property": "relaxed structure and formation energy", "method": {"name": "r²SCAN+rVV10", "program": "dft", "known_error": "On crystals of molecules or chains in our tests, it missed measured formation enthalpies by 0.07 eV per atom and volumes by 3% on average. Its competing phases and elements may have used any of our builds. Put on one zero, their energies agreed within 0.13 meV per atom in nine of ten, but about one magnetic run in fifty ended in another state."}, "notes": ["The hull is built from a list of measured and predicted phases of these elements, in the same method. Most of those were relaxed by a learned potential and then loosely by DFT, which in a few left the potential's cell as it was.", "The cohesive energy is relative to free atoms, and not to free molecules.", "A label such as Cl1 counts that element's sites, in the structure's order.", "The formation energy is relative to diamond Ge, Cl₂ molecules and F₂ molecules.", "In a crystal of molecules, the gap in r²SCAN+rVV10 was typically 35 to 45% narrower than by G₀W₀ in our tests."], "caution": "Some of these results are doubtful; see the notes after them.", "values": {"formation_energy_eV_per_atom": -1.487, "energy_above_hull_meV_per_atom": 24, "cohesive_energy_eV_per_atom": 3.26, "band_gap_eV": 4.58, "gap_is_direct": false, "least_direct_gap_eV": 4.84, "density_g_per_cm3": 2.47, "volume_Å3_per_atom": 26.57, "magnetic_order": "none", "dimensions_of_bonding": 0, "is_polar": true, "nearest_neighbours_Å": {"Ge–F": 1.71, "Ge–Cl": 2.1}, "neighbours": {"Ge": "1 F at 1.71 Å and 3 Cl at 2.10 Å [GeFCl₃ tetrahedron]", "Cl1": "1 Ge at 2.10 Å", "Cl2": "1 Ge at 2.10 Å", "F": "1 Ge at 1.71 Å"}, "lowest_mixture_of_other_formulas": [{"formula": "GeCl4", "space_group": "P2_1/c", "share_of_atoms": 0.75, "formation_energy_eV_per_atom": -1.155, "structure_is_from": "the Materials Project"}, {"formula": "GeF4", "space_group": "Cmce", "share_of_atoms": 0.25, "formation_energy_eV_per_atom": -2.577, "structure_is_from": "our own calculations"}], "energy_above_that_mixture_meV_per_atom": 24}, "structure": {"cell": {"a": 7.041, "b": 7.509, "c": 10.052}, "sites": [["Ge", "4a", 0, 0.2642, 0], ["Cl", "4a", 0, 0.4828, 0.1309], ["Cl", "8b", 0.2455, 0.2595, 0.8807], ["F", "4a", 0, -0.0761, 0.5966]], "relaxed_in": "r²SCAN+rVV10", "before_relaxation": {"source": "a calculated one, made by putting other elements into a structure from the Materials Project or the Crystallography Open Database and relaxing it with the learned potential PET-OMat", "space_group": "Cmc2_1", "cell": {"a": 9.609, "b": 7.431, "c": 10.676}, "sites": [["Ge", "4a", 0, 0.1671, 0], ["Cl", "4a", 0, 0.3923, 0.1232], ["Cl", "8b", 0.1826, 0.1605, 0.8883], ["F", "4a", 0, 0.0254, 0.593]]}}, "notes_on_the_results": {"notes": ["DFT reaches this structure both by itself and after a learned potential has taken the relaxation's first steps. No distortion of lower symmetry was looked for, except any that an order of spins or orbitals brings, so the crystal may be unstable against one.", "The crystal's relaxation moved far from the starting structure.", "The strongest bonds, judged by their lengths, form separate GeCl₃F groups, and the shortest contact between those is Cl–Cl at 3.58 Å.", "Another structure of this formula, one built by analogy with a form of GeBrCl₃, in space group Pnma, lies 19 meV per atom below the crystal. That structure has a formation energy of −1.506 eV per atom and 25.1 Å³ per atom, and is listed with 20 atoms in its primitive cell. It is made of separate GeCl₃F molecules with the same bonds as the crystal's. On its own mesh of k-points, that structure's gap is 4.6 eV in r²SCAN+rVV10.", "The GeF₄ in the mixture lies 25 meV per atom below a measured form, which is in space group I-43m (COD 1530188).", "No moments survive from a start with parallel spins.", "The band gap is indirect, from the zone-boundary point k = (0, 1, 0) to Γ. The least direct gap lies at the zone-boundary point k = (0, 1, 0). Here k is in the reciprocal axes of the conventional cell."]}, "run_times": {"relaxation_and_ground_state": ["r²SCAN+rVV10 single point, 2 runs (10 atoms, 32 k-points, spin-polarised): 20 to 30 s each on 4 vCPUs (Intel Xeon).", "r²SCAN+rVV10 relaxation, 4 runs (10 atoms): from 20 s (32 k-points, 4 steps) to 29 s (18 k-points, 11 steps) on 4 vCPUs (Intel Xeon), summing to 1.7 min.", "r²SCAN+rVV10 relaxation (10 atoms, 144 k-points, 2 steps): 10 s on 16 vCPUs (Intel Xeon).", "r²SCAN+rVV10 single point with band energies (10 atoms, 48 k-points, bands at 58 k-points): 25 s on 16 vCPUs (Intel Xeon).", "r²SCAN+rVV10 single point with band energies (10 atoms, 48 k-points, bands at 8 k-points): 15 s on 4 vCPUs (Intel Xeon).", "Together these used 20 vCPU-minutes."]}}